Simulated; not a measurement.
{"formula": "LaIn3", "space_group": "Pm-3m", "property": "relaxed structure and ground state", "method": {"name": "vdW-DF3-opt2", "program": "VASP 6.6.1", "in_general": "The crystal is relaxed with density functional theory in VASP, a plane-wave PAW code, using vdW-DF3-opt2, a nonlocal van der Waals functional, with spin. DFT starts from a learned potential's guess (PET-MAD or PET-OMat) where that lies near the starting structure, and from the starting structure too where the guess goes far. A few collinear magnetic orders are tried wherever a moment survives, and the relaxation keeps the starting symmetry unless such an order lowers it. All this is at 0 K, for perfectly ordered crystals, without zero-point energy, spin–orbit coupling or a Hubbard U. VASP gives the energies, forces and stresses, and our own optimiser moves the atoms and the cell, with the stress corrected for the finite cutoff."}, "structure": {"cell": {"a": 4.747}, "sites": [["La", "1a", 0, 0, 0], ["In", "3c", 0, 0.5, 0.5]], "relaxed_in": "vdW-DF3-opt2", "starting_structure": "a calculated one from the Materials Project", "before_relaxation": {"space_group": "Pm-3m", "cell": {"a": 4.774}, "sites": [["La", "1a", 0, 0, 0], ["In", "3c", 0, 0.5, 0.5]]}}, "values": {"volume_Å3_per_atom": 26.74, "density_g_per_cm3": 7.5, "formation_energy_eV_per_atom": -0.508, "band_gap_eV": 0.0, "magnetic_order": "none"}, "notes_on_the_results": {"notes": ["Relaxed LaIn₃: space group Pm-3m, 4 atoms in the primitive cell, 26.74 Å³ per atom, 7.50 g/cm³", "Neighbours: La has 12 In at 3.36 Å [cuboctahedron]. In has 4 La at 3.36 Å and 8 In at 3.36 Å [cuboctahedron].", "Formation energy: −0.508 eV per atom, from double hcp La (space group P6_3/mmc) and tetragonal In (space group I4/mmm).", "Magnetism: no moments survive from a start with parallel spins.", "Band gap (vdW-DF3-opt2): none, so it is a metal. The density of states at the Fermi level, averaged over about 0.1 eV, is 0.53 per eV per atom."]}, "run_times": {"this_calculation": ["VASP, vdW-DF3-opt2 single point (4 atoms, 54 k-points, spin-polarised, light settings): 27 s on 16 vCPUs (AMD EPYC).", "The learned potential PET-OMat, finite-difference Hessian to precondition DFT's relaxation, 2 runs (4 atoms): 7 to 8 s each on 4 vCPUs (Intel Xeon).", "VASP, vdW-DF3-opt2 relaxation, 2 runs (4 atoms, 3 steps): 73 s (256 k-points) and 2.2 min (11×11×11 k-mesh) on 16 vCPUs (AMD EPYC).", "VASP, vdW-DF3-opt2 single point with band energies (4 atoms, 500 k-points, bands at 72 k-points): 59 s on 16 vCPUs (AMD EPYC).", "Together these used 79 vCPU-minutes."]}}